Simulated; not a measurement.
{"property": "how strain changes a hop's barrier", "host": "rhombohedral LaAlO3", "formula": "LaAlO3", "defect": "an interstitial Ni", "symbol": "Ni_i", "method": "Plane-wave PAW DFT, in a supercell of 160 sites with one k-point away from Γ, Gaussian smearing of 0.01 eV and no symmetry, at 0 K and without vibrations, dispersion or spin–orbit coupling. The starts are the lowest form and the highest saddle of the lowest path for long-range travel that a search with elastic bands had found in r²SCAN, without strain and with an older build. r²SCAN relaxed the atoms to 0.005 eV/Å without strain, and to 0.01 at each strain of the series. The saddle, to twice those forces, came from a minimum-mode search that tested its curvature and order once but not its ends, and was mostly followed by relaxations across that mode and our own Newton steps along it. HSE06 and PBEsol each moved the atoms again, without strain. Each method has its own lattice and elastic constants, and its cutoff's middle is 570 eV in r²SCAN, 510 eV in HSE06 and 510 eV in PBEsol. Each relaxed cell was searched for lower electronic states, with an open shell's net spin held. A strained one starts from the unstrained structure and magnetic order, so another form may come lower under strain. Dipoles come from the stress less the perfect supercell's, averaged over the defect's own symmetry. Charged formation energies have Kumagai and Oba's correction, with r²SCAN's static permittivity and its slope in the strain. Their dipoles take the band edge's own slope, in place of the program's estimated offset. A barrier is a plain difference of energies.", "known_error": "This kind missed its check against measurements. The main methods missed five measured migration volumes, all small, by 93% of their mean size on average. Only one was in a host with a gap, germanium, where r²SCAN has the right sign but over twice the size. No saddle's anisotropy was checked. A migration volume can depend on the supercell's size, mostly in oxides and Ge. In r²SCAN a larger supercell changed 13 of 77 migration volumes by over 10% and 0.5 Å³, with a median of 19% among those. Ten of them were among the 32 in oxides, and two among the five in Ge.", "definitions": "Strain and stress are positive in tension. The conventional cell's a lies along x and its b in the plane of x and y, and tensors are listed as xx, yy, zz, yz, xz and xy. The elastic dipole is minus the formation energy's slope in the strain, with the atoms' chemical potentials fixed. The relaxation volume is that energy's slope in the pressure, where 1 Å³ is 6.24 meV/GPa. It's the crystal's change of volume at a fixed number of sites. An atom's listed neighbours are only its nearest, and may leave out bonds that are over about a tenth longer. A charged defect's values depend on where its electrons go, and have the Fermi level tied to the valence band's top unless they name the conduction band. Where a strain splits either edge, dipoles and slopes take its mean. The barrier is the saddle's energy over the lowest form's, which needn't lie beside it, and leaves out the defect's formation. The migration dipole is the saddle's less the mean over the lowest form's orientations, and a positive migration volume means that pressure raises the barrier. Under biaxial strain the crystal is a film on the named plane with a free face, and under uniaxial stress a bar along the named direction with free sides, both by linear elasticity. Slopes are for the printed orientation under each equivalent plane or direction. The series takes at each sign the one that lowers the energy most, as if the defect could turn, and does so for the form and the saddle separately, so it gives the easiest copy of this hop, which needn't be enough for long-range travel. The barrier's slopes hold only while a strain splits the lowest form's orientations by less than kT.", "notes": ["This host's stress is far from linear in a strain of 1%, so its elastic constants, and the volumes and slopes that rest on them, are rough.", "Another path's top lay within 0.15 eV of this saddle, and could come lower under strain.", "This charge needn't be the stable one at a given Fermi level.", "All the methods share a supercell and k-point that needn't have the host's symmetry. Where an unpaired electron has nearly equal orbitals to choose from, that can pick one or turn the dipole.", "The series has no value for the lowest form at a biaxial strain of -2%, a biaxial strain of -1% and a uniaxial strain of -1%, since the whole supercell distorted, so the strained host may not be stable around it.", "In r²SCAN even the far atoms around the saddle moved by a mean 0.10 Å, so its dipole probably depends on the supercell.", "At a biaxial strain of +1% in r²SCAN, the saddle may have changed its form, as an atom moved 0.21 Å and its energy is 20 meV higher than the stresses account for.", "At a uniaxial strain of -1% in r²SCAN, the saddle may have changed its form, as its energy is 15 meV higher than the stresses account for.", "The series has no value for the saddle at a biaxial strain of -2%, a biaxial strain of +2% and a uniaxial strain of +1%, since the whole supercell distorted, so the strained host may not be stable around it."], "host_crystal": {"space_group": "R-3c", "a_b_c_Å": {"r²SCAN": [5.369, 5.369, 13.111], "HSE06": [5.359, 5.359, 13.07], "PBEsol": [5.354, 5.354, 13.05]}, "volume_per_atom_Å3": {"r²SCAN": 10.91, "HSE06": 10.83, "PBEsol": 10.8}, "bulk_modulus_GPa": {"r²SCAN": 200, "HSE06": 200, "PBEsol": 195}, "elastic_constants_in_r²SCAN_GPa": {"C11": 335, "C12": 164, "C13": 95, "C14": 47, "C24": -47, "C33": 427, "C44": 114, "C56": 47, "C66": 86}, "band_gap_eV": {"r²SCAN": 4.39, "HSE06": 5.46, "PBEsol": 3.94}, "gap_under_pressure_meV_per_GPa": {"r²SCAN": -5.9, "HSE06": -9.1, "PBEsol": -7.3}}, "lowest_form": {"charge": 1, "net_spin_μB": 1, "structure_in_r²SCAN": {"point_group_within_0.04_Å": "-1", "in_words": "One Ni lies between the sites, with 4 O at 1.95 to 1.96 Å and 2 La at 2.37 Å. The host's other largest moves are La by 0.47 Å and La by 0.47 Å. The largest moments, in μB, are 0.80 on Ni.", "nearest_atoms_Å": ["Ni 0.00 0.00 0.00", "O 0.09 1.54 1.19", "O -0.09 -1.54 -1.19", "O 1.47 0.75 -1.06", "O -1.47 -0.75 1.06", "La -1.67 0.98 -1.36", "La 1.67 -0.98 1.36"]}, "Bader_charges_and_volumes_in_r²SCAN": "Ni +0.71 e and 8.3 Å³; the perfect host's Al +2.60 e and 3.0 Å³; the perfect host's La +2.14 e and 16.6 Å³; the perfect host's O -1.58 e and 11.6 Å³", "elastic_dipole_eV": {"r²SCAN": [15.8, 13.8, 20.3, -3.1, 6.5, -0.8], "HSE06": [15.4, 14.1, 21.8, -3.3, 6.9, 0.2], "PBEsol": [13.6, 13.7, 21.0, -2.5, 5.8, 1.0]}, "relaxation_volume_Å3": {"r²SCAN": 13.3, "HSE06": 13.6, "PBEsol": 13.1}, "relaxation_volume_with_the_Fermi_level_at_the_conduction_band_Å3": {"r²SCAN": 12.3, "HSE06": 12.1, "PBEsol": 11.9}}, "saddle": {"charge": 1, "net_spin_μB": 1, "structure_in_r²SCAN": {"point_group_within_0.04_Å": "1", "in_words": "One Ni lies between the sites, with 3 O at 1.80 to 1.90 Å, 1 Al at 2.11 Å and 1 La at 2.19 Å. The host's other largest moves are O by 0.56 Å, La by 0.50 Å, Al by 0.48 Å and O by 0.41 Å. The largest moments, in μB, are 0.77 on Ni.", "nearest_atoms_Å": ["Ni 0.00 0.00 0.00", "O 1.52 -0.84 -0.47", "O -0.50 -0.10 1.81", "O -1.57 -0.89 -0.61", "Al -0.35 -1.96 0.70", "La -0.29 2.04 -0.73", "O 4.02 -0.70 -0.75"]}, "Bader_charges_and_volumes_in_r²SCAN": "Ni +0.56 e and 9.5 Å³", "elastic_dipole_eV": {"r²SCAN": [21.0, 24.6, 27.5, -3.7, -1.0, 0.5], "HSE06": [21.6, 21.5, 31.4, -2.6, -0.1, 0.6], "PBEsol": [19.4, 18.8, 30.7, -3.1, 0.9, 0.3]}, "relaxation_volume_Å3": {"r²SCAN": 19.4, "HSE06": 19.8, "PBEsol": 18.7}, "relaxation_volume_with_the_Fermi_level_at_the_conduction_band_Å3": {"r²SCAN": 18.5, "HSE06": 18.3, "PBEsol": 17.5}}, "hop": {"largest_moves_between_its_ends": "Ni by (-1.3, -0.8, -2.2) Å", "barrier_eV": {"r²SCAN": 2.1, "HSE06": 2.12, "PBEsol": 1.99}, "migration_dipole_eV": {"r²SCAN": [6.2, 9.8, 7.2, -3.7, -1.0, 0.5], "HSE06": [6.9, 6.8, 9.7, -2.6, -0.1, 0.6], "PBEsol": [5.8, 5.2, 9.7, -3.1, 0.9, 0.3]}, "migration_volume_Å3": {"r²SCAN": 6.2, "HSE06": 6.2, "PBEsol": 5.6}, "slopes_of_the_barrier": {"meV_per_%_of_biaxial_strain": {"(0 0 1)": {"r²SCAN": -127, "HSE06": -94, "PBEsol": -63}}, "meV_per_%_of_strain_under_uniaxial_stress": {"[1 0 0]": {"r²SCAN": -25, "HSE06": -38, "PBEsol": -42}, "[1 1 0]": {"r²SCAN": -43, "HSE06": -20, "PBEsol": 12}, "[0 1 0]": {"r²SCAN": -18, "HSE06": -4, "PBEsol": 6}}}, "classical_rates_with_an_assumed_prefactor_of_1e13_per_s": {"at_400_°C": {"log10_of_hops_per_s": {"r²SCAN": -2.8, "HSE06": -2.9, "PBEsol": -1.9}, "factor_at_1_GPa_of_pressure": {"r²SCAN": 0.52, "HSE06": 0.51, "PBEsol": 0.55}, "range_of_the_methods_in_decades": 1.0}}}, "agreement_of_the_methods": "Each of the defect's volumes and slopes has 3 methods. Of the 9 that aren't close to zero, they differ on the sign of 2 (the uniaxial slope for the barrier on [1 1 0] and the uniaxial slope for the barrier on [0 1 0]), and their range is a median 10% of the largest size.", "series_in_r²SCAN": {"hydrostatic_pressure": {"volume_change_%": [-1.5, 0.0, 1.5], "pressure_GPa": [3.11, 0.0, -2.89], "lowest_form": {"mean_distance_from_Ni_to_its_4_nearest_O_Å": [1.95, 1.957, 1.963]}, "saddle": {"mean_distance_from_Ni_to_its_3_nearest_O_Å": [1.855, 1.86, 1.865]}, "barrier_eV": [2.219, 2.105, 1.988]}, "biaxial_strain_on_(0 0 1)": {"strain_%": [-2.0, -1.0, 0.0, 1.0, 2.0], "stress_GPa": [-9.87, -4.75, 0.0, 4.41, 8.51], "volume_change_per_unit_strain": 1.56, "lowest_form": {"mean_distance_from_Ni_to_its_4_nearest_O_Å": [null, null, 1.957, 1.964, 1.971]}, "saddle": {"mean_distance_from_Ni_to_its_3_nearest_O_Å": [null, 1.854, 1.86, 1.857, null]}, "barrier_eV": [null, null, 2.105, 1.96, null]}, "uniaxial_stress_along_[1 0 0]_unless_another_is_named": {"strain_%": [-1.0, 0.0, 1.0], "stress_GPa": [-2.92, 0.0, 3.09], "volume_change_per_unit_strain": 0.35, "lowest_form": {"mean_distance_from_Ni_to_its_4_nearest_O_Å": [null, 1.957, 1.957]}, "saddle": {"direction": ["[0 1 0]", null, null], "mean_distance_from_Ni_to_its_3_nearest_O_Å": [1.857, 1.86, null]}, "barrier_eV": [null, 2.105, null]}}, "run_times": ["r²SCAN relaxation and search for lower states of the perfect supercell, in the DFT code (160 atoms): 339 s on 8 vCPUs (AMD EPYC).", "r²SCAN relaxation and search for lower states, in the DFT code (161 atoms): 389 s on 8 vCPUs (AMD EPYC 9755).", "r²SCAN relaxations and searches for lower states under strain of the perfect supercell, in the DFT code, 5 runs (160 atoms): 477 to 950 s each on 8 vCPUs (AMD EPYC).", "r²SCAN relaxations and searches for lower states under strain, in the DFT code (161 atoms): 2,923 s on 8 vCPUs (AMD EPYC 9755).", "r²SCAN saddle search and search for lower states, in the DFT code (161 atoms): 3,324 s on 8 vCPUs (AMD EPYC 9755).", "r²SCAN saddle searches and searches for lower states under strain, in the DFT code (161 atoms): 6,933 s on 8 vCPUs (AMD EPYC 9755).", "HSE06 relaxation and search for lower states of the perfect supercell, in the DFT code (160 atoms): 37 s on one H200.", "HSE06 relaxation and search for lower states, in the DFT code (161 atoms): 34 s on one H100.", "HSE06 saddle search and search for lower states, in the DFT code (161 atoms): 82 s on one H100.", "PBEsol relaxation and search for lower states of the perfect supercell, in the DFT code (160 atoms): 165 s on 8 vCPUs (AMD EPYC).", "PBEsol relaxation and search for lower states, in the DFT code (161 atoms): 328 s on 8 vCPUs (AMD EPYC 9755).", "PBEsol saddle search and search for lower states, in the DFT code (161 atoms): 361 s on 8 vCPUs (AMD EPYC 9755)."]}